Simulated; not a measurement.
{"formula": "SnV3O8", "space_group": "Cm", "property": "orbital make-up of the electronic states", "method": {"name": "r²SCAN+U (U = 1 eV on V), with Löwdin's projections of the states", "program": "our DFT code", "known_error": "In our tests on eleven compounds of Cr to Ni, VASP's U, which acts on other orbitals than our DFT code's, gave the d states 1 to 9 points more of the valence edge, in one made the lowest empty state another band's, and moved the d states' centre up by up to 0.4 eV and the anion's p down by up to 0.6 in the five where those were compared, while another choice of orbitals often changes a share by 10 to 60% of itself."}, "notes": ["Our DFT code projects the states on free atoms' orbitals, made orthogonal by Löwdin's method, and our own script averages over energy, so counts and shares are approximate.", "A shell's centre is the mean energy of the middle 80% of its filled states, over all its element's atoms, and its marks are the means around their 10% and 90% points. Its count includes its share of the bonds, so a formally empty shell has one too.", "What a shell has below the lowest energy that is counted, as in the 2s bands of N, O and F, is left out, so its count can be short.", "Energies are from the valence-band top, and states are counted down to −12 eV, or −17 for Sn 5s. A shell may have gaps between its marks, so its centre is a mean and needn't be a level. Weight in a distant band can pull a mark far out, and the centre too.", "The U lowers the filled states of the shell that it acts on and raises the empty ones, so these figures depend on its size.", "The shares of the highest filled and the lowest empty state are means over any states that are degenerate with them. Those within 0.3 eV can differ, since a flatter band nearby can outweigh that state.", "The rest of the states lies in shells that aren't named, such as most elements' outer s, or in no orbital, as between the atoms. Most metals' empty p shells aren't projected on, so their neighbours' counts and shares take in part of that weight.", "These states are calculated without spin–orbit coupling, which would split Sn 5p.", "The remaining notes are on the crystal's structure and ground state.", "Another structure of this formula, one from Alexandria in space group P2, lies 34 meV per atom below the crystal.", "r²SCAN+U can choose the wrong magnetic order, or give one to a crystal that really has none.", "A U can give moments to a compound with one d electron that really has none, as it does the metal SrVO₃, and VO₂, whose ions really pair."], "caution": "The crystal's structure or ground state is in some doubt; see the notes after the results.", "values": {"filled_shells": {"Sn 5s": {"electrons_per_atom": 0.6, "centre_eV": -8.55, "lower_mark_eV": -9.5, "upper_mark_eV": -5.0}, "Sn 5p": {"electrons_per_atom": 0.8, "centre_eV": -6.18, "lower_mark_eV": -7.4, "upper_mark_eV": -3.9}, "V 3d": {"electrons_per_atom": 2.9, "centre_eV": -3.76, "lower_mark_eV": -6.3, "upper_mark_eV": -0.4}, "O 2p": {"electrons_per_atom": 4.9, "centre_eV": -4.31, "lower_mark_eV": -6.6, "upper_mark_eV": -2.5}}, "shares_within_0.3_eV_of_the_valence_band_top_percent": {"V 3d": 73, "O 2p": 25, "the rest": 2}, "shares_within_0.3_eV_of_the_conduction_band_bottom_percent": {"V 3d": 68, "O 2p": 29, "the rest": 2}, "shares_of_the_highest_filled_state_percent": {"V 3d": 68, "O 2p": 30, "the rest": 2}, "shares_of_the_lowest_empty_state_percent": {"V 3d": 66, "O 2p": 32, "the rest": 2}, "other_spins_edge_below_the_valence_band_top_eV": 1.97, "other_spins_edge_above_the_conduction_band_bottom_eV": 1.21, "top_and_bottom_have_opposite_spins": false}, "structure": {"cell": {"a": 12.307, "b": 3.791, "c": 6.545, "beta": 106.84}, "sites": [["Sn", "2a", 0, 0, 0], ["V", "2a", 0.0944, 0, 0.5821], ["V", "2a", 0.2945, 0, 0.9744], ["V", "2a", 0.3952, 0, 0.563], ["O", "2a", 0.0702, 0, 0.3142], ["O", "2a", 0.1415, 0, 0.9175], ["O", "2a", 0.2566, 0, 0.6703], ["O", "2a", 0.337, 0, 0.3041], ["O", "2a", 0.4577, 0, 0.9442], ["O", "2a", 0.5587, 0, 0.5998], ["O", "2a", 0.8306, 0, 0.0026], ["O", "2a", 0.938, 0, 0.6419]], "relaxed_in": "r²SCAN+U (U = 1 eV on V)", "starting_structure": "a calculated one from the Alexandria database"}, "ground_state": {"method": "r²SCAN+U", "program": "our DFT code", "energy_above_hull_meV_per_atom": 75, "magnetic_order": "ferromagnetic"}, "notes_on_the_results": {"notes": ["The remaining notes are on the crystal's structure and ground state.", "The electrons with a U may settle in several states, and this is the lowest that a search found in this cell."]}, "run_times": {"this_property": ["Our DFT code, r²SCAN+U single point with density of states (12 atoms, 320 k-points, 2,025-point k-mesh for the density of states, spin-polarised): 2.0 min on 16 vCPUs (AMD EPYC)."]}}